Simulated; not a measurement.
{"formula": "CdGaON", "space_group": "Pca2_1", "property": "point defect", "of": {"defect": "Si on Ga's site"}, "method": {"name": "HSE06 supercell at one k-point, with the atoms held where r²SCAN left them after a search in PBEsol, and corrected for its size", "program": "VASP 6.6.1, with our DFT code for the band gap and the permittivities, and pydefect 0.10.1 for the correction"}, "notes": ["Charges from +1 to −1 were calculated, in a supercell of 64 atoms whose images lie 10.5 Å apart. There, at one mean-value k-point, away from Γ, VASP relaxed ten defect structures with PBEsol, and then, with r²SCAN, the best at each charge that the defect held. A relaxation stops, often at its first step in the second functional, once it is predicted to gain under 4 meV more in the first or 8 meV in the second, and that gain is counted. One that runs out of steps may have up to 50 meV left. The size correction (after Kumagai and Oba) uses a static permittivity of 10.1 to 12.8 by axis.", "Only the nearest neighbours are listed, so longer bonds may be left out.", "A shallow level's depth isn't the hybrid's own, since the model takes its mass and permittivity from the study in r²SCAN.", "The remaining notes are on the crystal's structure and ground state.", "The gap of an oxide of Zn, Cd, In or tetravalent Sn in r²SCAN is often half the real one."], "caution": "Some of these results are doubtful; see the notes after them.", "values": {"host_band_gap_eV": 1.65, "stable_charges": [1, 0], "transition_levels": [{"charges": "+1/0", "above_valence_band_eV": 1.63, "below_conduction_band_eV": 0.02, "kind": "shallow donor"}]}, "structure": {"cell": {"a": 5.803, "b": 6.92, "c": 5.347}, "sites": [["Cd", "4a", 0.0711, 0.1448, 0], ["Ga", "4a", 0.0909, 0.6051, 0.0097], ["O", "4a", 0.0479, 0.1516, 0.4268], ["N", "4a", 0.1042, 0.5937, 0.3694]], "relaxed_in": "r²SCAN", "starting_structure": "a calculated one from the Open Quantum Materials Database"}, "ground_state": {"method": "r²SCAN", "program": "our DFT code", "energy_above_hull_meV_per_atom": 51, "magnetic_order": "none"}, "notes_on_the_results": {"notes": ["VASP then ran HSE06 on two of the defect's structures and on the perfect cell, with the atoms held. Those are the states that were stable in r²SCAN or might become so, and the hybrid hasn't tested any other charge. The valence-band top is the perfect cell's highest level, moved by r²SCAN's step from its k-point to the true top, and the gap of 1.7 eV is HSE06's by our DFT code.", "As the Fermi level rises through the gap, the defect's charge goes from +1 to 0. (+1/0) is shallow: no deeper state of its electron was found, and a hydrogen-like model with a calculated band mass of 0.16 free-electron masses binds it by roughly 0.017 eV. No negative state was found to be stable in the gap.", "Counting from the valence-band top, the study from r²SCAN's energies, in the same gap, has (+1/0) shallow, about 0.017 eV from the conduction-band bottom by a hydrogen-like model.", "At a charge of +1, it has 1 O at 1.69 Å and 3 N at 1.76 Å, where Ga had 1 O at 1.92 Å and 3 N at 1.93 Å.", "In HSE06 some of the charge is in a band at a charge of 0, so that state is left out.", "At a charge of −1 the extra electrons spread widely from each of the search's usual starting structures that settled in PBEsol, whose conduction band lies too low. So four distorted starting structures were relaxed again at a k-point where that band lies 0.99 eV higher. None gave a settled structure with those electrons localised in the gap. A DX centre isn't ruled out.", "These further numbers aren't settled. A state at a charge of 0 isn't counted, since some of the charge is in a band. If it is counted, then by HSE06's own states, at +1 and 0, (+1/0) lies 0.64 eV inside the conduction band. The energy of so spread an electron depends on the cell. At its one k-point, the perfect crystal's lowest empty level lies 1.02 eV above the conduction-band bottom, and the electron gains up to 0.15 eV by exchange with itself."], "on_the_method": {"known_error": "Twenty donors' levels were 0.13 eV from measured ones on average, but the eight deeper than 0.1 eV were 0.3 off and the worst 1.2."}}, "run_times": {"this_property": ["Our DFT code, r²SCAN single point (16 atoms, 48 k-points): 13 s on 4 vCPUs (Intel Xeon 6975P-C).", "Our DFT code, HSE06 single point (16 atoms, 90 k-points): 99 s on 16 vCPUs (AMD EPYC).", "Our DFT code, r²SCAN single point with band energies (16 atoms, 108 k-points, bands at 4 k-points): 3 s on one H100 GPU.", "Our DFT code, r²SCAN DFPT Γ-point phonons, permittivity and Born charges with their ground state (16 atoms, 120 k-points, 1,188-point k-mesh for the density and further k-points of its own for the field's response): 8.2 min on 16 vCPUs (AMD EPYC).", "pydefect, finite-size charge corrections, 10 runs: 3 s each on 4 vCPUs, summing to 30 s.", "Its runs, timed or not, include those on the perfect crystal, and the semilocal search for the defect's structures."]}}